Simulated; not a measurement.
{"formula": "AgZn7Ga4", "space_group": "P-3m1", "property": "electric field gradients and quadrupole couplings", "method": {"name": "r²SCAN", "program": "dft", "known_error": "In our tests on 74 crystals, 83 quadrupole couplings of various elements lay typically 10% from the measured ones, and within 25% four times in five, though small ones can be far off."}, "notes": ["The gradients are for atoms at rest. Vzz is the tensor's principal value of largest size. A coupling is the size of eQVzz/h, for the isotope's tabulated quadrupole moment Q (Stone, IAEA, INDC(NDS)-0833, 2021). A site's number counts its element's sites in the structure's order."], "caution": "Some of these results are doubtful; see the notes after them.", "structure": {"cell": {"a": 2.946, "c": 25.066}, "sites": [["Ag", "1a", 0, 0, 0], ["Zn", "1b", 0, 0, 0.5], ["Zn", "2c", 0, 0, 0.2545], ["Zn", "2d", "1/3", "2/3", 0.0853], ["Zn", "2d", "1/3", "2/3", 0.3343], ["Ga", "2d", "1/3", "2/3", 0.5825], ["Ga", "2d", "1/3", "2/3", 0.83]], "relaxed_in": "r²SCAN", "starting_structure": "a calculated one from the Alexandria database"}, "values": {"sites": {"Ag": {"Vzz_1e21_V_per_m2": null}, "Zn1": {"Vzz_1e21_V_per_m2": -3.31, "asymmetry": 0.0, "isotope": "67Zn", "quadrupole_coupling_size_MHz": 9.77, "highest_NQR_line_MHz": 2.93}, "Zn2": {"Vzz_1e21_V_per_m2": -3.17, "asymmetry": 0.0, "isotope": "67Zn", "quadrupole_coupling_size_MHz": 9.36, "highest_NQR_line_MHz": 2.81}, "Zn3": {"Vzz_1e21_V_per_m2": -2.98, "asymmetry": 0.0, "isotope": "67Zn", "quadrupole_coupling_size_MHz": 8.8, "highest_NQR_line_MHz": 2.64}, "Zn4": {"Vzz_1e21_V_per_m2": -3.28, "asymmetry": 0.0, "isotope": "67Zn", "quadrupole_coupling_size_MHz": 9.67, "highest_NQR_line_MHz": 2.9}, "Ga1": {"Vzz_1e21_V_per_m2": -5.81, "asymmetry": 0.0, "Vzz_axis": "along c", "isotope": "69Ga", "quadrupole_coupling_size_MHz": 24.0, "highest_NQR_line_MHz": 12.0}, "Ga2": {"Vzz_1e21_V_per_m2": -5.15, "asymmetry": 0.0, "Vzz_axis": "along c", "isotope": "69Ga", "quadrupole_coupling_size_MHz": 21.3, "highest_NQR_line_MHz": 10.7}}}, "ground_state": {"method": "r²SCAN", "program": "dft", "energy_above_hull_meV_per_atom": 75, "magnetic_order": "none"}, "notes_on_the_results": {"notes": ["In 10²¹ V/m², Vzz comes out as +0.08 (asymmetry 0.00) at Ag. That isn't given as a value, since it changes much with the k-points.", "At Ga2, a coarser mesh of k-points changes the gradient by 7%.", "By Löwdin's projections, Ga1's p orbital along the axis of Vzz holds 1.16 electrons, and the two across it 0.73 each on average; Ga2's p orbital along the axis of Vzz holds 1.16 electrons, and the two across it 0.72 each on average. These counts move charge from anions to cations, so they compare only between sites with like neighbours, and to about 0.03 electron. In our tests such counts followed large changes of a gradient, but not always those of about 10%.", "At Zn1, Zn2, Zn3 and Zn4, a coarser mesh of k-points may change the gradient by up to a quarter, or by 0.04 × 10²¹ V/m² where it is small."]}, "run_times": {"this_property": ["r²SCAN single point with electric field gradients (12 atoms, 1,152 k-points): 14 s on 16 vCPUs (AMD EPYC).", "r²SCAN single point with electric field gradients (12 atoms, 578 k-points): 25 s on 4 vCPUs (AMD EPYC).", "r²SCAN single point (12 atoms, 578 k-points): 33 s on 4 vCPUs (AMD EPYC).", "Together these used 7.6 vCPU-minutes."]}}